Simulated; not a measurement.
{"material": "amorphous Ga₀.₇Y₀.₃O₁.₅ on GaN", "family": "amorphous insulators on GaN and silicon carbide", "design": {"channel": "GaN", "host": "Ga", "guest": "Y", "share": 0.3, "nitrogen": 0}, "what": "one periodic stack of amorphous Ga₀.₇Y₀.₃O₁.₅ and GaN(0001), with two interfaces", "formula": "Ga155Y15H18N120O84", "method": "Quenched from the melt with the learned potential PET-MAD, and partly relaxed in r²SCAN with the channel's inner planes held. The barriers use this stack's line-up, HSE06 edges for the channel, and dielectric-dependent PBE0 edges for the vibrating glass. The channel is two mirrored halves, whose backs are capped with hydrogen and face each other across a gap.", "check_against_measurements": {"summary": "Barriers for holes were compared with 18 photoemission values from three groups, mostly of simple oxides on GaN. A change of insulator within one group's values was 0.63 eV off, against 1.03 eV for predicting no change, but among the metal oxides alone it was hardly better than predicting no change. Barriers for electrons failed the same check (1.6 eV off, no better than no change), and oxynitrides, the interface's own dipole and the other properties are unchecked.", "properties": {"barrier for holes": {"bar": "missed, with an error in a change of 0.63 eV, where 0.5 was allowed and predicting no change gives 1.03", "least_change_taken_as_resolved": "0.65 eV"}}, "failed": {"barrier for electrons": "an error in a change of 1.63 eV, against a bar of 0.50 and 1.60 for predicting no change"}}, "known_limit": "Against 12 measured cases on GaN and SiC, ten of this method's conduction edges were within about 0.8 eV, as often high as low. MgO's was about 3 eV too low, and that of an oxide of Al and Ti 1.5 eV too high. So a change in the barrier for electrons between insulators was no better than predicting none.", "caveats": ["By our own rule, a cell is partly crystallised if its cations' strongest Bragg peak is over half a perfect crystal's. Glassy ones have 0.15 to 0.4 of it, and some lie between.", "The hybrid's gaps of these glasses can miss those of real films by about 2 eV either way. Silica's is 9.9 eV against a measured 8.9 (Afanas'ev and Stesmans, 2000), and MgO's barriers on GaN are 2.3 eV for holes and 0.1 for electrons, against a measured 1.2 and 2.8 (Supardan and colleagues, 2019)."], "against_photoemission": "This very pair wasn't compared. In the check's Ga₂O₃ on GaN, the insulator's conduction edge over the channel's valence edge is 0.38 eV below one group's measured value, and the barrier for holes is within 0.1 eV of one group's measured value. This design may miss by another amount.", "quench_ps": 13.8, "partly_crystallised": false, "strongest_bragg_peak_of_the_cations": 0.177, "barriers_ev": {"electrons": 0.498, "holes": 1.559}, "r2scan_gap_at_one_k_point_ev": 2.351, "largest_force_left_ev_angstrom": 0.08, "structure_from_learned_potential": {"lattice_angstrom": [[9.567, 5.524, 0.0], [-9.567, 5.524, 0.0], [0.0, 0.0, 47.766]], "sites_fractional": [["Ga", 0.0006, 0.4992, 0.5865], ["Ga", 0.1707, 0.8337, 0.5847], ["Ga", 0.9952, 0.9949, 0.5899], ["Ga", 0.1653, 0.3268, 0.5895], ["Ga", 0.333, 0.6649, 0.5883], ["Ga", 0.3355, 0.1673, 0.5852], ["Ga", 0.5012, 0.4963, 0.5869], ["Ga", 0.664, 0.8296, 0.587], ["Ga", 0.502, 0.004, 0.5871], ["Ga", 0.6672, 0.3311, 0.5871], ["Ga", 0.8339, 0.6662, 0.5852], ["Ga", 0.8324, 0.1622, 0.5893], ["N", 0.1685, 0.6632, 0.5732], ["N", 0.3354, 0.0009, 0.5726], ["N", 0.163, 0.1608, 0.5744], ["N", 0.3328, 0.4964, 0.5754], ["N", 0.4985, 0.8336, 0.5744], ["N", 0.5033, 0.3342, 0.5729], ["N", 0.6659, 0.6643, 0.5734], ["N", 0.8313, 0.9962, 0.5746], ["N", 0.6703, 0.1674, 0.5741], ["N", 0.833, 0.4975, 0.5735], ["N", 0.0008, 0.8334, 0.5739], ["N", 0.9997, 0.3305, 0.575], ["Ga", 0.1672, 0.6656, 0.5327], ["Ga", 0.3341, 0.0004, 0.5323], ["Ga", 0.1654, 0.1657, 0.5336], ["Ga", 0.3327, 0.4992, 0.5338], ["Ga", 0.4996, 0.8334, 0.5334], ["Ga", 0.5009, 0.3339, 0.5326], ["Ga", 0.6663, 0.6665, 0.5327], ["Ga", 0.8336, 0.9999, 0.5337], ["Ga", 0.6678, 0.1669, 0.5333], ["Ga", 0.8332, 0.4992, 0.5328], ["Ga", 0.0002, 0.8344, 0.533], ["Ga", 0.9999, 0.3324, 0.5338], ["N", 0.0, 0.5, 0.5196], ["N", 0.1667, 0.8333, 0.5196], ["N", 0.0, 0.0, 0.5196], ["N", 0.1667, 0.3333, 0.5196], ["N", 0.3333, 0.6667, 0.5196], ["N", 0.3333, 0.1667, 0.5196], ["N", 0.5, 0.5, 0.5196], ["N", 0.6667, 0.8333, 0.5196], ["N", 0.5, 0.0, 0.5196], ["N", 0.6667, 0.3333, 0.5196], ["N", 0.8333, 0.6667, 0.5196], ["N", 0.8333, 0.1667, 0.5196], ["Ga", 0.0, 0.5, 0.4787], ["Ga", 0.1667, 0.8333, 0.4787], ["Ga", 0.0, 0.0, 0.4787], ["Ga", 0.1667, 0.3333, 0.4787], ["Ga", 0.3333, 0.6667, 0.4787], ["Ga", 0.3333, 0.1667, 0.4787], ["Ga", 0.5, 0.5, 0.4787], ["Ga", 0.6667, 0.8333, 0.4787], ["Ga", 0.5, 0.0, 0.4787], ["Ga", 0.6667, 0.3333, 0.4787], ["Ga", 0.8333, 0.6667, 0.4787], ["Ga", 0.8333, 0.1667, 0.4787], ["N", 0.1667, 0.6667, 0.4653], ["N", 0.3333, 1.0, 0.4653], ["N", 0.1667, 0.1667, 0.4653], ["N", 0.3333, 0.5, 0.4653], ["N", 0.5, 0.8333, 0.4653], ["N", 0.5, 0.3333, 0.4653], ["N", 0.6667, 0.6667, 0.4653], ["N", 0.8333, 1.0, 0.4653], ["N", 0.6667, 0.1667, 0.4653], ["N", 0.8333, 0.5, 0.4653], ["N", 0.0, 0.8333, 0.4653], ["N", 1.0, 0.3333, 0.4653], ["Ga", 0.1667, 0.6667, 0.4243], ["Ga", 0.3333, 1.0, 0.4243], ["Ga", 0.1667, 0.1667, 0.4243], ["Ga", 0.3333, 0.5, 0.4243], ["Ga", 0.5, 0.8333, 0.4243], ["Ga", 0.5, 0.3333, 0.4243], ["Ga", 0.6667, 0.6667, 0.4243], ["Ga", 0.8333, 1.0, 0.4243], ["Ga", 0.6667, 0.1667, 0.4243], ["Ga", 0.8333, 0.5, 0.4243], ["Ga", 0.0, 0.8333, 0.4243], ["Ga", 1.0, 0.3333, 0.4243], ["N", 0.0, 0.5, 0.4109], ["N", 0.1667, 0.8333, 0.4109], ["N", 0.0, 0.0, 0.4109], ["N", 0.1667, 0.3333, 0.4109], ["N", 0.3333, 0.6667, 0.4109], ["N", 0.3333, 0.1667, 0.4109], ["N", 0.5, 0.5, 0.4109], ["N", 0.6667, 0.8333, 0.4109], ["N", 0.5, 0.0, 0.4109], ["N", 0.6667, 0.3333, 0.4109], ["N", 0.8333, 0.6667, 0.4109], ["N", 0.8333, 0.1667, 0.4109], ["Ga", 0.0, 0.5, 0.3699], ["Ga", 0.1667, 0.8333, 0.3699], ["Ga", 0.0, 0.0, 0.3699], ["Ga", 0.1667, 0.3333, 0.3699], ["Ga", 0.3333, 0.6667, 0.3699], ["Ga", 0.3333, 0.1667, 0.3699], ["Ga", 0.5, 0.5, 0.3699], ["Ga", 0.6667, 0.8333, 0.3699], ["Ga", 0.5, 0.0, 0.3699], ["Ga", 0.6667, 0.3333, 0.3699], ["Ga", 0.8333, 0.6667, 0.3699], ["Ga", 0.8333, 0.1667, 0.3699], ["N", 0.1667, 0.6667, 0.3565], ["N", 0.3333, 1.0, 0.3565], ["N", 0.1667, 0.1667, 0.3565], ["N", 0.3333, 0.5, 0.3565], ["N", 0.5, 0.8333, 0.3565], ["N", 0.5, 0.3333, 0.3565], ["N", 0.6667, 0.6667, 0.3565], ["N", 0.8333, 1.0, 0.3565], ["N", 0.6667, 0.1667, 0.3565], ["N", 0.8333, 0.5, 0.3565], ["N", 0.0, 0.8333, 0.3565], ["N", 1.0, 0.3333, 0.3565], ["H", 0.3333, 1.0, 0.3352], ["H", 0.1667, 0.1667, 0.3352], ["H", 0.3333, 0.5, 0.3352], ["H", 0.5, 0.8333, 0.3352], ["H", 0.6667, 0.6667, 0.3352], ["H", 0.6667, 0.1667, 0.3352], ["H", 0.8333, 0.5, 0.3352], ["H", 0.0, 0.8333, 0.3352], ["H", 1.0, 0.3333, 0.3352], ["Ga", 0.005, 0.4944, 0.9955], ["Ga", 0.1691, 0.8253, 0.0026], ["Ga", 0.0005, 0.9962, 0.0015], ["Ga", 0.1725, 0.3332, 0.0007], ["Ga", 0.3365, 0.666, 0.0009], ["Ga", 0.3299, 0.1583, 0.9998], ["Ga", 0.4986, 0.4961, 0.002], ["Ga", 0.6752, 0.8346, 0.0004], ["Ga", 0.5042, 0.9979, 0.0012], ["Ga", 0.6656, 0.3257, 0.0013], ["Ga", 0.8303, 0.6615, 0.9966], ["Ga", 0.8427, 0.1675, 0.9984], ["N", 0.1658, 0.6571, 0.0137], ["N", 0.3362, 0.9967, 0.0143], ["N", 0.1683, 0.1638, 0.0134], ["N", 0.3356, 0.4996, 0.0146], ["N", 0.5052, 0.8323, 0.0136], ["N", 0.4974, 0.3261, 0.0137], ["N", 0.6683, 0.664, 0.0133], ["N", 0.8386, 0.0024, 0.0141], ["N", 0.6743, 0.1645, 0.0132], ["N", 0.8365, 0.4966, 0.0108], ["N", 0.9973, 0.8259, 0.0129], ["N", 0.0045, 0.333, 0.0128], ["Ga", 0.1659, 0.664, 0.0543], ["Ga", 0.334, 0.0001, 0.0548], ["Ga", 0.1672, 0.1667, 0.0544], ["Ga", 0.3335, 0.5001, 0.0549], ["Ga", 0.5008, 0.8331, 0.0544], ["Ga", 0.4994, 0.3321, 0.0545], ["Ga", 0.6677, 0.6668, 0.0541], ["Ga", 0.834, 0.0011, 0.0546], ["Ga", 0.6685, 0.1666, 0.0543], ["Ga", 0.8353, 0.5008, 0.0529], ["Ga", 0.9986, 0.8317, 0.054], ["Ga", 0.0003, 0.334, 0.0536], ["N", 0.0, 0.5, 0.0678], ["N", 0.1667, 0.8333, 0.0678], ["N", 0.0, 0.0, 0.0678], ["N", 0.1667, 0.3333, 0.0678], ["N", 0.3333, 0.6667, 0.0678], ["N", 0.3333, 0.1667, 0.0678], ["N", 0.5, 0.5, 0.0678], ["N", 0.6667, 0.8333, 0.0678], ["N", 0.5, 0.0, 0.0678], ["N", 0.6667, 0.3333, 0.0678], ["N", 0.8333, 0.6667, 0.0678], ["N", 0.8333, 0.1667, 0.0678], ["Ga", 0.0, 0.5, 0.1087], ["Ga", 0.1667, 0.8333, 0.1087], ["Ga", 0.0, 0.0, 0.1087], ["Ga", 0.1667, 0.3333, 0.1087], ["Ga", 0.3333, 0.6667, 0.1087], ["Ga", 0.3333, 0.1667, 0.1087], ["Ga", 0.5, 0.5, 0.1087], ["Ga", 0.6667, 0.8333, 0.1087], ["Ga", 0.5, 0.0, 0.1087], ["Ga", 0.6667, 0.3333, 0.1087], ["Ga", 0.8333, 0.6667, 0.1087], ["Ga", 0.8333, 0.1667, 0.1087], ["N", 0.1667, 0.6667, 0.1221], ["N", 0.3333, 1.0, 0.1221], ["N", 0.1667, 0.1667, 0.1221], ["N", 0.3333, 0.5, 0.1221], ["N", 0.5, 0.8333, 0.1221], ["N", 0.5, 0.3333, 0.1221], ["N", 0.6667, 0.6667, 0.1221], ["N", 0.8333, 1.0, 0.1221], ["N", 0.6667, 0.1667, 0.1221], ["N", 0.8333, 0.5, 0.1221], ["N", 0.0, 0.8333, 0.1221], ["N", 1.0, 0.3333, 0.1221], ["Ga", 0.1667, 0.6667, 0.1631], ["Ga", 0.3333, 1.0, 0.1631], ["Ga", 0.1667, 0.1667, 0.1631], ["Ga", 0.3333, 0.5, 0.1631], ["Ga", 0.5, 0.8333, 0.1631], ["Ga", 0.5, 0.3333, 0.1631], ["Ga", 0.6667, 0.6667, 0.1631], ["Ga", 0.8333, 1.0, 0.1631], ["Ga", 0.6667, 0.1667, 0.1631], ["Ga", 0.8333, 0.5, 0.1631], ["Ga", 0.0, 0.8333, 0.1631], ["Ga", 1.0, 0.3333, 0.1631], ["N", 0.0, 0.5, 0.1765], ["N", 0.1667, 0.8333, 0.1765], ["N", 0.0, 0.0, 0.1765], ["N", 0.1667, 0.3333, 0.1765], ["N", 0.3333, 0.6667, 0.1765], ["N", 0.3333, 0.1667, 0.1765], ["N", 0.5, 0.5, 0.1765], ["N", 0.6667, 0.8333, 0.1765], ["N", 0.5, 0.0, 0.1765], ["N", 0.6667, 0.3333, 0.1765], ["N", 0.8333, 0.6667, 0.1765], ["N", 0.8333, 0.1667, 0.1765], ["Ga", 0.0, 0.5, 0.2175], ["Ga", 0.1667, 0.8333, 0.2175], ["Ga", 0.0, 0.0, 0.2175], ["Ga", 0.1667, 0.3333, 0.2175], ["Ga", 0.3333, 0.6667, 0.2175], ["Ga", 0.3333, 0.1667, 0.2175], ["Ga", 0.5, 0.5, 0.2175], ["Ga", 0.6667, 0.8333, 0.2175], ["Ga", 0.5, 0.0, 0.2175], ["Ga", 0.6667, 0.3333, 0.2175], ["Ga", 0.8333, 0.6667, 0.2175], ["Ga", 0.8333, 0.1667, 0.2175], ["N", 0.1667, 0.6667, 0.2309], ["N", 0.3333, 1.0, 0.2309], ["N", 0.1667, 0.1667, 0.2309], ["N", 0.3333, 0.5, 0.2309], ["N", 0.5, 0.8333, 0.2309], ["N", 0.5, 0.3333, 0.2309], ["N", 0.6667, 0.6667, 0.2309], ["N", 0.8333, 1.0, 0.2309], ["N", 0.6667, 0.1667, 0.2309], ["N", 0.8333, 0.5, 0.2309], ["N", 0.0, 0.8333, 0.2309], ["N", 1.0, 0.3333, 0.2309], ["H", 0.3333, 1.0, 0.2522], ["H", 0.1667, 0.1667, 0.2522], ["H", 0.3333, 0.5, 0.2522], ["H", 0.5, 0.8333, 0.2522], ["H", 0.6667, 0.6667, 0.2522], ["H", 0.6667, 0.1667, 0.2522], ["H", 0.8333, 0.5, 0.2522], ["H", 0.0, 0.8333, 0.2522], ["H", 1.0, 0.3333, 0.2522], ["O", 0.0379, 0.1707, 0.8568], ["O", 0.3147, 0.0279, 0.6667], ["O", 0.9089, 0.6842, 0.7268], ["O", 0.1064, 0.826, 0.8325], ["O", 0.1058, 0.7003, 0.8806], ["O", 0.8071, 0.669, 0.8266], ["Y", 0.7951, 0.972, 0.6549], ["O", 0.0245, 0.481, 0.9566], ["O", 0.892, 0.8328, 0.8793], ["O", 0.8449, 0.3283, 0.6845], ["Ga", 0.8779, 0.0249, 0.9425], ["O", 0.5906, 0.5476, 0.7313], ["O", 0.966, 0.3974, 0.8432], ["O", 0.8406, 0.6526, 0.6243], ["Ga", 0.6343, 0.463, 0.9489], ["Y", 0.3867, 0.5552, 0.8786], ["Ga", 0.1294, 0.2593, 0.7103], ["O", 0.3508, 0.4235, 0.777], ["Ga", 0.352, 0.5177, 0.9448], ["O", 0.3531, 0.6737, 0.6277], ["O", 0.6233, 0.3034, 0.9625], ["O", 0.5197, 0.0124, 0.9625], ["Ga", 0.234, 0.8122, 0.7169], ["O", 0.177, 0.8175, 0.6226], ["O", 0.3089, 0.1133, 0.9602], ["Ga", 0.3375, 0.833, 0.7745], ["O", 0.4132, 0.2298, 0.7373], ["Ga", 0.649, 0.6117, 0.8001], ["O", 0.3457, 0.3285, 0.8864], ["O", 0.2047, 0.0332, 0.8795], ["O", 0.5924, 0.7358, 0.7933], ["O", 0.4833, 0.4753, 0.9632], ["Ga", 0.4789, 0.137, 0.9463], ["O", 0.5813, 0.8083, 0.7299], ["O", 0.0026, 0.5144, 0.6257], ["O", 0.7873, 0.6317, 0.9582], ["O", 0.3179, 0.1811, 0.8168], ["Y", 0.5273, 0.8666, 0.828], ["O", 0.4221, 0.9768, 0.7213], ["O", 0.1697, 0.8148, 0.9648], ["O", 0.8894, 0.1818, 0.9596], ["Ga", 0.8638, 0.2173, 0.7106], ["Y", 0.5573, 0.1558, 0.7561], ["O", 0.8353, 0.1538, 0.6277], ["O", 0.0565, 0.2987, 0.7936], ["Ga", 0.1604, 0.1753, 0.8853], ["O", 0.1472, 0.4032, 0.6838], ["O", 0.948, 0.1406, 0.687], ["Ga", 0.5653, 0.9481, 0.7094], ["Y", 0.2016, 0.503, 0.7695], ["Ga", 0.705, 0.3612, 0.6946], ["O", 0.6102, 0.6485, 0.8713], ["O", 0.1248, 0.1459, 0.7468], ["O", 0.7496, 0.9339, 0.9127], ["O", 0.2963, 0.4643, 0.7284], ["Ga", 0.9856, 0.1606, 0.7662], ["Y", 0.154, 0.6794, 0.9274], ["O", 0.2818, 0.7189, 0.6908], ["O", 0.2955, 0.6944, 0.8004], ["O", 0.3557, 0.1947, 0.6231], ["O", 0.2263, 0.7055, 0.7474], ["Y", 0.7295, 0.7104, 0.9134], ["Ga", 0.1567, 0.9992, 0.7537], ["Ga", 0.3547, 0.3663, 0.813], ["Ga", 0.4124, 0.396, 0.7423], ["Ga", 0.4866, 0.1714, 0.6439], ["Ga", 0.8861, 0.7103, 0.6906], ["O", 0.3602, 0.8479, 0.9147], ["O", 0.3974, 0.9992, 0.8301], ["Ga", 0.013, 0.6798, 0.6378], ["O", 0.1527, 0.3047, 0.6275], ["O", 0.738, 0.5268, 0.6771], ["O", 0.2026, 0.3538, 0.9625], ["O", 0.7751, 0.7918, 0.6858], ["O", 0.3688, 0.7256, 0.8573], ["Ga", 0.5, 0.6569, 0.6414], ["O", 0.5325, 0.2378, 0.6812], ["O", 0.4846, 0.1625, 0.9089], ["O", 0.042, 0.7391, 0.6733], ["O", 0.006, 0.9899, 0.9621], ["O", 0.533, 0.943, 0.778], ["Ga", 0.963, 0.7314, 0.8013], ["Ga", 0.5129, 0.3221, 0.8892], ["Ga", 0.0583, 0.3362, 0.9396], ["O", 0.3533, 0.6719, 0.9624], ["O", 0.4981, 0.0287, 0.6251], ["O", 0.7786, 0.5912, 0.7794], ["Ga", 0.4936, 0.1961, 0.8258], ["O", 0.1775, 0.9442, 0.7188], ["Y", 0.9947, 0.3411, 0.65], ["O", 0.5914, 0.2961, 0.8569], ["O", 0.5281, 0.5151, 0.6269], ["O", 0.6505, 0.3342, 0.6265], ["O", 0.7436, 0.9122, 0.8394], ["Ga", 0.7575, 0.5458, 0.7428], ["O", 0.0569, 0.9101, 0.7858], ["O", 0.5826, 0.9263, 0.6728], ["O", 0.6985, 0.1073, 0.7281], ["O", 0.6333, 0.2513, 0.7989], ["O", 0.2467, 0.2123, 0.6919], ["O", 0.4977, 0.6431, 0.9199], ["Y", 0.8131, 0.0567, 0.874], ["Y", 0.5304, 0.848, 0.9368], ["Ga", 0.7635, 0.7674, 0.8511], ["O", 0.71, 0.3662, 0.7335], ["Ga", 0.3494, 0.1209, 0.7019], ["O", 0.9825, 0.9861, 0.6288], ["Ga", 0.0649, 0.8449, 0.8806], ["O", 0.6389, 0.4723, 0.9107], ["O", 0.4721, 0.6161, 0.6797], ["Ga", 0.2273, 0.983, 0.8121], ["Y", 0.1505, 0.6408, 0.8395], ["O", 0.7106, 0.8684, 0.9629], ["O", 0.208, 0.4873, 0.9159], ["Y", 0.7909, 0.4281, 0.824], ["O", 0.543, 0.4483, 0.8179], ["Ga", 0.0665, 0.312, 0.8327], ["Ga", 0.2962, 0.5612, 0.6957], ["Y", 0.4006, 0.979, 0.8793], ["Ga", 0.6153, 0.6915, 0.7068], ["O", 0.0515, 0.8272, 0.9201], ["Ga", 0.6815, 0.5038, 0.6404], ["O", 0.0244, 0.1718, 0.9141], ["O", 0.6056, 0.0195, 0.8656], ["Y", 0.3525, 0.8563, 0.6524], ["O", 0.2619, 0.4327, 0.8354], ["O", 0.3116, 0.9906, 0.775], ["O", 0.8328, 0.9976, 0.7704], ["O", 0.6532, 0.8087, 0.6256], ["Ga", 0.1386, 0.9483, 0.9484], ["O", 0.9898, 0.5801, 0.804], ["Ga", 0.6527, 0.8761, 0.7664], ["Y", 0.1779, 0.1373, 0.6491], ["O", 0.0084, 0.293, 0.7369]]}, "structure_after_r2scan": {"lattice_angstrom": [[9.567, 5.524, 0.0], [-9.567, 5.524, 0.0], [0.0, 0.0, 47.766]], "sites_fractional": [["Ga", 0.9997, 0.5029, 0.5874], ["Ga", 0.168, 0.8346, 0.586], ["Ga", 0.9936, 0.9968, 0.5901], ["Ga", 0.1634, 0.3297, 0.5896], ["Ga", 0.3322, 0.6673, 0.5881], ["Ga", 0.3338, 0.1693, 0.5852], ["Ga", 0.4999, 0.4981, 0.587], ["Ga", 0.6633, 0.8316, 0.5873], ["Ga", 0.5009, 0.0063, 0.5871], ["Ga", 0.6659, 0.3334, 0.5875], ["Ga", 0.833, 0.6681, 0.5859], ["Ga", 0.8308, 0.1639, 0.5894], ["N", 0.1674, 0.666, 0.5736], ["N", 0.3327, 0.0014, 0.5731], ["N", 0.1615, 0.1633, 0.5746], ["N", 0.3321, 0.4986, 0.5754], ["N", 0.4982, 0.8361, 0.5745], ["N", 0.5023, 0.336, 0.573], ["N", 0.6654, 0.6662, 0.5737], ["N", 0.8302, 0.9981, 0.5747], ["N", 0.669, 0.1699, 0.5742], ["N", 0.832, 0.4997, 0.5739], ["N", 0.9995, 0.8349, 0.5743], ["N", 0.9981, 0.3337, 0.5753], ["Ga", 0.167, 0.6662, 0.533], ["Ga", 0.3335, 0.0001, 0.5326], ["Ga", 0.165, 0.1659, 0.5336], ["Ga", 0.3326, 0.4993, 0.5338], ["Ga", 0.4997, 0.8339, 0.5334], ["Ga", 0.5009, 0.3341, 0.5326], ["Ga", 0.6665, 0.6668, 0.5329], ["Ga", 0.8334, 0.0001, 0.5337], ["Ga", 0.6677, 0.1673, 0.5333], ["Ga", 0.8331, 0.4995, 0.533], ["Ga", 0.0001, 0.8345, 0.5332], ["Ga", 0.9997, 0.3331, 0.534], ["N", 0.0, 0.5, 0.5196], ["N", 0.1667, 0.8333, 0.5196], ["N", 0.0, 0.0, 0.5196], ["N", 0.1667, 0.3333, 0.5196], ["N", 0.3333, 0.6667, 0.5196], ["N", 0.3333, 0.1667, 0.5196], ["N", 0.5, 0.5, 0.5196], ["N", 0.6667, 0.8333, 0.5196], ["N", 0.5, 0.0, 0.5196], ["N", 0.6667, 0.3333, 0.5196], ["N", 0.8333, 0.6667, 0.5196], ["N", 0.8333, 0.1667, 0.5196], ["Ga", 0.0, 0.5, 0.4787], ["Ga", 0.1667, 0.8333, 0.4787], ["Ga", 0.0, 0.0, 0.4787], ["Ga", 0.1667, 0.3333, 0.4787], ["Ga", 0.3333, 0.6667, 0.4787], ["Ga", 0.3333, 0.1667, 0.4787], ["Ga", 0.5, 0.5, 0.4787], ["Ga", 0.6667, 0.8333, 0.4787], ["Ga", 0.5, 0.0, 0.4787], ["Ga", 0.6667, 0.3333, 0.4787], ["Ga", 0.8333, 0.6667, 0.4787], ["Ga", 0.8333, 0.1667, 0.4787], ["N", 0.1667, 0.6667, 0.4653], ["N", 0.3333, 1.0, 0.4653], ["N", 0.1667, 0.1667, 0.4653], ["N", 0.3333, 0.5, 0.4653], ["N", 0.5, 0.8333, 0.4653], ["N", 0.5, 0.3333, 0.4653], ["N", 0.6667, 0.6667, 0.4653], ["N", 0.8333, 1.0, 0.4653], ["N", 0.6667, 0.1667, 0.4653], ["N", 0.8333, 0.5, 0.4653], ["N", 0.0, 0.8333, 0.4653], ["N", 1.0, 0.3333, 0.4653], ["Ga", 0.1667, 0.6667, 0.4243], ["Ga", 0.3333, 1.0, 0.4243], ["Ga", 0.1667, 0.1667, 0.4243], ["Ga", 0.3333, 0.5, 0.4243], ["Ga", 0.5, 0.8333, 0.4243], ["Ga", 0.5, 0.3333, 0.4243], ["Ga", 0.6667, 0.6667, 0.4243], ["Ga", 0.8333, 1.0, 0.4243], ["Ga", 0.6667, 0.1667, 0.4243], ["Ga", 0.8333, 0.5, 0.4243], ["Ga", 0.0, 0.8333, 0.4243], ["Ga", 1.0, 0.3333, 0.4243], ["N", 0.0, 0.5, 0.4109], ["N", 0.1667, 0.8333, 0.4109], ["N", 0.0, 0.0, 0.4109], ["N", 0.1667, 0.3333, 0.4109], ["N", 0.3333, 0.6667, 0.4109], ["N", 0.3333, 0.1667, 0.4109], ["N", 0.5, 0.5, 0.4109], ["N", 0.6667, 0.8333, 0.4109], ["N", 0.5, 0.0, 0.4109], ["N", 0.6667, 0.3333, 0.4109], ["N", 0.8333, 0.6667, 0.4109], ["N", 0.8333, 0.1667, 0.4109], ["Ga", 0.0, 0.5, 0.3699], ["Ga", 0.1667, 0.8333, 0.3699], ["Ga", 0.0, 0.0, 0.3699], ["Ga", 0.1667, 0.3333, 0.3699], ["Ga", 0.3333, 0.6667, 0.3699], ["Ga", 0.3333, 0.1667, 0.3699], ["Ga", 0.5, 0.5, 0.3699], ["Ga", 0.6667, 0.8333, 0.3699], ["Ga", 0.5, 0.0, 0.3699], ["Ga", 0.6667, 0.3333, 0.3699], ["Ga", 0.8333, 0.6667, 0.3699], ["Ga", 0.8333, 0.1667, 0.3699], ["N", 0.1667, 0.6667, 0.3565], ["N", 0.3333, 1.0, 0.3565], ["N", 0.1667, 0.1667, 0.3565], ["N", 0.3333, 0.5, 0.3565], ["N", 0.5, 0.8333, 0.3565], ["N", 0.5, 0.3333, 0.3565], ["N", 0.6667, 0.6667, 0.3565], ["N", 0.8333, 1.0, 0.3565], ["N", 0.6667, 0.1667, 0.3565], ["N", 0.8333, 0.5, 0.3565], ["N", 0.0, 0.8333, 0.3565], ["N", 1.0, 0.3333, 0.3565], ["H", 0.3333, 1.0, 0.3352], ["H", 0.1667, 0.1667, 0.3352], ["H", 0.3333, 0.5, 0.3352], ["H", 0.5, 0.8333, 0.3352], ["H", 0.6667, 0.6667, 0.3352], ["H", 0.6667, 0.1667, 0.3352], ["H", 0.8333, 0.5, 0.3352], ["H", 0.0, 0.8333, 0.3352], ["H", 1.0, 0.3333, 0.3352], ["Ga", 0.0028, 0.4977, 0.9961], ["Ga", 0.167, 0.8281, 0.0023], ["Ga", 0.9987, 0.9994, 0.0014], ["Ga", 0.1714, 0.3365, 0.0003], ["Ga", 0.3352, 0.6682, 0.0007], ["Ga", 0.3287, 0.1609, 0.9996], ["Ga", 0.4965, 0.4988, 0.001], ["Ga", 0.6734, 0.8371, 0.0001], ["Ga", 0.503, 0.0018, 0.0006], ["Ga", 0.664, 0.3294, 0.0001], ["Ga", 0.8287, 0.6641, 0.9964], ["Ga", 0.8408, 0.1712, 0.9989], ["N", 0.1652, 0.6608, 0.0136], ["N", 0.3347, 0.9991, 0.014], ["N", 0.1675, 0.1668, 0.0132], ["N", 0.3347, 0.5021, 0.0144], ["N", 0.504, 0.8358, 0.0133], ["N", 0.4962, 0.3292, 0.0132], ["N", 0.6665, 0.6662, 0.013], ["N", 0.8368, 0.0049, 0.0141], ["N", 0.6725, 0.1686, 0.0129], ["N", 0.8344, 0.499, 0.0108], ["N", 0.9956, 0.829, 0.0128], ["N", 0.004, 0.3361, 0.013], ["Ga", 0.1658, 0.6645, 0.0542], ["Ga", 0.3339, 0.0003, 0.0546], ["Ga", 0.1671, 0.1671, 0.0543], ["Ga", 0.3335, 0.5004, 0.0547], ["Ga", 0.5007, 0.8336, 0.0542], ["Ga", 0.4992, 0.3325, 0.0542], ["Ga", 0.6673, 0.6669, 0.0539], ["Ga", 0.8337, 0.0012, 0.0545], ["Ga", 0.6681, 0.1672, 0.0541], ["Ga", 0.8345, 0.5007, 0.0529], ["Ga", 0.9982, 0.8319, 0.0539], ["Ga", 0.0004, 0.3343, 0.0537], ["N", 0.0, 0.5, 0.0678], ["N", 0.1667, 0.8333, 0.0678], ["N", 0.0, 0.0, 0.0678], ["N", 0.1667, 0.3333, 0.0678], ["N", 0.3333, 0.6667, 0.0678], ["N", 0.3333, 0.1667, 0.0678], ["N", 0.5, 0.5, 0.0678], ["N", 0.6667, 0.8333, 0.0678], ["N", 0.5, 0.0, 0.0678], ["N", 0.6667, 0.3333, 0.0678], ["N", 0.8333, 0.6667, 0.0678], ["N", 0.8333, 0.1667, 0.0678], ["Ga", 0.0, 0.5, 0.1087], ["Ga", 0.1667, 0.8333, 0.1087], ["Ga", 0.0, 0.0, 0.1087], ["Ga", 0.1667, 0.3333, 0.1087], ["Ga", 0.3333, 0.6667, 0.1087], ["Ga", 0.3333, 0.1667, 0.1087], ["Ga", 0.5, 0.5, 0.1087], ["Ga", 0.6667, 0.8333, 0.1087], ["Ga", 0.5, 0.0, 0.1087], ["Ga", 0.6667, 0.3333, 0.1087], ["Ga", 0.8333, 0.6667, 0.1087], ["Ga", 0.8333, 0.1667, 0.1087], ["N", 0.1667, 0.6667, 0.1221], ["N", 0.3333, 1.0, 0.1221], ["N", 0.1667, 0.1667, 0.1221], ["N", 0.3333, 0.5, 0.1221], ["N", 0.5, 0.8333, 0.1221], ["N", 0.5, 0.3333, 0.1221], ["N", 0.6667, 0.6667, 0.1221], ["N", 0.8333, 1.0, 0.1221], ["N", 0.6667, 0.1667, 0.1221], ["N", 0.8333, 0.5, 0.1221], ["N", 0.0, 0.8333, 0.1221], ["N", 1.0, 0.3333, 0.1221], ["Ga", 0.1667, 0.6667, 0.1631], ["Ga", 0.3333, 1.0, 0.1631], ["Ga", 0.1667, 0.1667, 0.1631], ["Ga", 0.3333, 0.5, 0.1631], ["Ga", 0.5, 0.8333, 0.1631], ["Ga", 0.5, 0.3333, 0.1631], ["Ga", 0.6667, 0.6667, 0.1631], ["Ga", 0.8333, 1.0, 0.1631], ["Ga", 0.6667, 0.1667, 0.1631], ["Ga", 0.8333, 0.5, 0.1631], ["Ga", 0.0, 0.8333, 0.1631], ["Ga", 1.0, 0.3333, 0.1631], ["N", 0.0, 0.5, 0.1765], ["N", 0.1667, 0.8333, 0.1765], ["N", 0.0, 0.0, 0.1765], ["N", 0.1667, 0.3333, 0.1765], ["N", 0.3333, 0.6667, 0.1765], ["N", 0.3333, 0.1667, 0.1765], ["N", 0.5, 0.5, 0.1765], ["N", 0.6667, 0.8333, 0.1765], ["N", 0.5, 0.0, 0.1765], ["N", 0.6667, 0.3333, 0.1765], ["N", 0.8333, 0.6667, 0.1765], ["N", 0.8333, 0.1667, 0.1765], ["Ga", 0.0, 0.5, 0.2175], ["Ga", 0.1667, 0.8333, 0.2175], ["Ga", 0.0, 0.0, 0.2175], ["Ga", 0.1667, 0.3333, 0.2175], ["Ga", 0.3333, 0.6667, 0.2175], ["Ga", 0.3333, 0.1667, 0.2175], ["Ga", 0.5, 0.5, 0.2175], ["Ga", 0.6667, 0.8333, 0.2175], ["Ga", 0.5, 0.0, 0.2175], ["Ga", 0.6667, 0.3333, 0.2175], ["Ga", 0.8333, 0.6667, 0.2175], ["Ga", 0.8333, 0.1667, 0.2175], ["N", 0.1667, 0.6667, 0.2309], ["N", 0.3333, 1.0, 0.2309], ["N", 0.1667, 0.1667, 0.2309], ["N", 0.3333, 0.5, 0.2309], ["N", 0.5, 0.8333, 0.2309], ["N", 0.5, 0.3333, 0.2309], ["N", 0.6667, 0.6667, 0.2309], ["N", 0.8333, 1.0, 0.2309], ["N", 0.6667, 0.1667, 0.2309], ["N", 0.8333, 0.5, 0.2309], ["N", 0.0, 0.8333, 0.2309], ["N", 1.0, 0.3333, 0.2309], ["H", 0.3333, 1.0, 0.2522], ["H", 0.1667, 0.1667, 0.2522], ["H", 0.3333, 0.5, 0.2522], ["H", 0.5, 0.8333, 0.2522], ["H", 0.6667, 0.6667, 0.2522], ["H", 0.6667, 0.1667, 0.2522], ["H", 0.8333, 0.5, 0.2522], ["H", 0.0, 0.8333, 0.2522], ["H", 1.0, 0.3333, 0.2522], ["O", 0.0223, 0.1896, 0.8579], ["O", 0.3058, 0.0279, 0.6665], ["O", 0.8722, 0.6849, 0.7323], ["O", 0.1011, 0.8493, 0.833], ["O", 0.1281, 0.7368, 0.8794], ["O", 0.7909, 0.7032, 0.8208], ["Y", 0.7893, 0.9735, 0.6556], ["O", 0.0184, 0.4878, 0.9572], ["O", 0.8872, 0.8352, 0.877], ["O", 0.8325, 0.3335, 0.6844], ["Ga", 0.8726, 0.0323, 0.9429], ["O", 0.5671, 0.546, 0.7307], ["O", 0.9474, 0.4167, 0.8404], ["O", 0.8371, 0.6549, 0.6253], ["Ga", 0.6309, 0.472, 0.9476], ["Y", 0.3978, 0.5721, 0.8729], ["Ga", 0.1157, 0.2618, 0.71], ["O", 0.3436, 0.4347, 0.7784], ["Ga", 0.3457, 0.5227, 0.9428], ["O", 0.3509, 0.6787, 0.6273], ["O", 0.6193, 0.3108, 0.9612], ["O", 0.5184, 0.0203, 0.9619], ["Ga", 0.2191, 0.8166, 0.7152], ["O", 0.1678, 0.818, 0.6243], ["O", 0.3053, 0.1157, 0.96], ["Ga", 0.3222, 0.8394, 0.7734], ["O", 0.3913, 0.2277, 0.7383], ["Ga", 0.6098, 0.6146, 0.8021], ["O", 0.338, 0.3434, 0.8855], ["O", 0.1952, 0.0523, 0.8798], ["O", 0.5777, 0.7545, 0.7934], ["O", 0.4797, 0.4826, 0.9622], ["Ga", 0.4751, 0.1429, 0.9451], ["O", 0.566, 0.813, 0.7296], ["O", 0.9982, 0.5185, 0.6267], ["O", 0.7851, 0.6367, 0.958], ["O", 0.3192, 0.2043, 0.8172], ["Y", 0.5259, 0.8914, 0.8278], ["O", 0.4079, 0.9824, 0.72], ["O", 0.1593, 0.8171, 0.9645], ["O", 0.8844, 0.1883, 0.9602], ["Ga", 0.8501, 0.2231, 0.7107], ["Y", 0.5442, 0.1612, 0.7566], ["O", 0.8288, 0.1534, 0.6278], ["O", 0.0393, 0.3063, 0.793], ["Ga", 0.1503, 0.1936, 0.8856], ["O", 0.1374, 0.4064, 0.6837], ["O", 0.9349, 0.1453, 0.6875], ["Ga", 0.5533, 0.9541, 0.7091], ["Y", 0.1884, 0.5093, 0.7687], ["Ga", 0.6924, 0.3648, 0.6953], ["O", 0.6191, 0.7032, 0.8711], ["O", 0.1148, 0.1603, 0.7462], ["O", 0.7465, 0.9456, 0.9127], ["O", 0.2824, 0.4696, 0.7288], ["Ga", 0.9719, 0.1691, 0.7656], ["Y", 0.1487, 0.6844, 0.9276], ["O", 0.2729, 0.7235, 0.69], ["O", 0.2735, 0.6998, 0.7991], ["O", 0.351, 0.1982, 0.623], ["O", 0.2135, 0.7127, 0.7461], ["Y", 0.7265, 0.7239, 0.9116], ["Ga", 0.1587, 0.0217, 0.7535], ["Ga", 0.3311, 0.3802, 0.8155], ["Ga", 0.3937, 0.397, 0.7434], ["Ga", 0.4803, 0.1748, 0.6442], ["Ga", 0.8694, 0.7081, 0.6948], ["O", 0.3541, 0.8563, 0.9168], ["O", 0.3857, 0.0105, 0.8308], ["Ga", 0.0066, 0.682, 0.6407], ["O", 0.1451, 0.3081, 0.6276], ["O", 0.7249, 0.5306, 0.6784], ["O", 0.198, 0.3606, 0.9621], ["O", 0.7655, 0.7961, 0.6875], ["O", 0.365, 0.7444, 0.8556], ["Ga", 0.4949, 0.6589, 0.6415], ["O", 0.5204, 0.2421, 0.6814], ["O", 0.4728, 0.1683, 0.9074], ["O", 0.0243, 0.7307, 0.6774], ["O", 0.0028, 0.9981, 0.962], ["O", 0.5175, 0.952, 0.7771], ["Ga", 0.9663, 0.7718, 0.804], ["Ga", 0.502, 0.3298, 0.8886], ["Ga", 0.0521, 0.3456, 0.9399], ["O", 0.3519, 0.6763, 0.9623], ["O", 0.4942, 0.0342, 0.625], ["O", 0.6687, 0.5091, 0.7831], ["Ga", 0.4877, 0.2031, 0.8272], ["O", 0.1618, 0.9479, 0.7193], ["Y", 0.9839, 0.3415, 0.6503], ["O", 0.5883, 0.3274, 0.8549], ["O", 0.5243, 0.5181, 0.627], ["O", 0.6464, 0.3382, 0.627], ["O", 0.749, 0.954, 0.8385], ["Ga", 0.7213, 0.5368, 0.7466], ["O", 0.0555, 0.945, 0.7867], ["O", 0.5765, 0.931, 0.6727], ["O", 0.6845, 0.112, 0.728], ["O", 0.6211, 0.2473, 0.7999], ["O", 0.2337, 0.2129, 0.6918], ["O", 0.489, 0.6473, 0.9178], ["Y", 0.8004, 0.08, 0.8759], ["Y", 0.525, 0.8511, 0.9367], ["Ga", 0.7673, 0.8061, 0.8484], ["O", 0.6943, 0.3671, 0.7339], ["Ga", 0.3375, 0.1217, 0.7017], ["O", 0.9783, 0.9899, 0.6289], ["Ga", 0.0627, 0.8635, 0.8806], ["O", 0.6319, 0.4835, 0.9092], ["O", 0.4617, 0.62, 0.6796], ["Ga", 0.224, 0.0062, 0.8122], ["Y", 0.1428, 0.6514, 0.8383], ["O", 0.7065, 0.8727, 0.9625], ["O", 0.1956, 0.496, 0.9162], ["Y", 0.7758, 0.4434, 0.8204], ["O", 0.4967, 0.5088, 0.8307], ["Ga", 0.0399, 0.3208, 0.8322], ["Ga", 0.2854, 0.5651, 0.6956], ["Y", 0.3766, 0.9677, 0.8798], ["Ga", 0.6017, 0.6951, 0.7073], ["O", 0.0419, 0.8349, 0.9196], ["Ga", 0.677, 0.5075, 0.6411], ["O", 0.016, 0.1832, 0.9143], ["O", 0.5907, 0.0328, 0.8668], ["Y", 0.3531, 0.861, 0.6521], ["O", 0.2291, 0.4487, 0.8348], ["O", 0.3018, 0.0002, 0.7752], ["O", 0.8196, 0.0059, 0.7692], ["O", 0.6496, 0.8111, 0.626], ["Ga", 0.1329, 0.9537, 0.9481], ["O", 0.9691, 0.609, 0.8021], ["Ga", 0.6389, 0.8871, 0.7655], ["Y", 0.1731, 0.1424, 0.6488], ["O", 0.9941, 0.3017, 0.7367]]}, "definitions": "The barrier for holes is the channel's valence edge less the insulator's, and that for electrons is the insulator's conduction edge less the channel's. By our own rule, the glass's valence edge passes over one filled level for every 20 anions, which in oxides usually puts it 0.2 to 0.7 eV under the highest, and with nitrogen can put it further. Its conduction edge passes over up to as many empty levels that are spread over fewer than ten atoms.", "run_times": ["r²SCAN and HSE06 on the channel's crystal (4 atoms): 11 s on 16 vCPUs (Intel Xeon).", "melt, quench and vibrations of the glass with PET-MAD, 6 runs (115 atoms): 2,493 to 2,581 s each on 4 vCPUs (AMD EPYC).", "r²SCAN relaxation of the glass in the DFT code, 6 runs (115 atoms): 159 to 598 s each on 16 vCPUs (AMD EPYC, Intel Xeon).", "levels of the glass in the DFT code, once with HSE06 and twice with dielectric-dependent PBE0, 6 runs (115 atoms): 374 to 650 s each on 16 vCPUs (AMD EPYC).", "melt and quench of the insulator on the channel with PET-MAD, 10 runs (302 atoms): 751 to 1,780 s each on 16 vCPUs (AMD EPYC, Intel Xeon).", "r²SCAN relaxation of the stack in the DFT code, 10 runs (392 atoms): 358 to 1,134 s each on 16 vCPUs (AMD EPYC, Intel Xeon)."]}